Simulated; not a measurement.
{"formula": "La2Rh4GaSb3", "space_group": "P-4m2", "property": "relaxed structure and formation energy", "method": {"name": "r²SCAN", "program": "dft", "known_error": "On compounds other than oxides and halides in our tests, it missed measured formation enthalpies by 0.06 eV per atom and volumes by 1.6% on average. Its competing phases and elements may have used any of our builds. Put on one zero, their energies agreed within 0.13 meV per atom in nine of ten, but about one magnetic run in fifty ended in another state."}, "notes": ["A learned potential took the relaxation's first steps, and DFT finished it. No distortion of lower symmetry was looked for, except any that an order of spins or orbitals brings, so the crystal may be unstable against one.", "The values with spin–orbit coupling rest on a further run, with no atom moved and the spins started along c. All the others leave it out.", "The hull is built from a list of measured and predicted phases of these elements, in the same method. Most of those were relaxed by a learned potential and then loosely by DFT, which in a few left the potential's cell as it was.", "In our tests the cohesive energies of 22 transition metals missed by 0.4 eV per atom on average, and a compound carries its elements' errors in proportion.", "The states at the Fermi level are averaged over about 0.1 eV.", "A label such as Rh1 counts that element's sites, in the structure's order.", "Our list of phases has no other structure of this formula, so none was compared.", "The magnetic orders were compared without spin–orbit coupling, which is strong on Rh, and can change which is lowest."], "caution": "Some of these results are doubtful; see the notes after them.", "values": {"formation_energy_eV_per_atom": -0.952, "energy_above_hull_meV_per_atom": 3, "cohesive_energy_eV_per_atom": 4.96, "band_gap_eV": 0.0, "states_at_fermi_level_per_eV_per_atom": 0.58, "unenhanced_sommerfeld_coefficient_mJ_per_K2_per_mol_of_atoms": 1.36, "density_g_per_cm3": 8.9, "volume_Å3_per_atom": 20.99, "magnetic_order": "ferromagnetic", "kind_of_order_is_decided_in_this_method": false, "net_moment_μB_per_formula_unit": 0.7, "formation_energy_with_spin_orbit_eV_per_atom": -0.948, "band_gap_with_spin_orbit_eV": 0.0, "states_at_fermi_level_with_spin_orbit_per_eV_per_atom": 0.59, "dimensions_of_bonding": 3, "is_polar": false, "nearest_neighbours_Å": {"Rh–Ga": 2.58, "Rh–Sb": 2.58, "La–Rh": 3.39}, "neighbours": {"La": "8 Rh (4 at 3.39 and 4 at 3.52 Å), 2 Ga at 3.40 Å and 6 Sb (2 at 3.40 and 4 at 3.41 Å)", "Rh1 and Rh2": "4 Sb at 2.64 Å, 4 Rh at 3.14 Å and 4 La at 3.52 Å", "Rh3": "2 Ga at 2.58 Å, 3 Sb at 2.58 Å and 4 La at 3.39 Å", "Ga": "4 Rh at 2.58 Å, 4 Sb at 3.14 Å and 4 La at 3.40 Å [distorted cuboctahedron]", "Sb1": "4 Rh at 2.58 Å, 4 Ga at 3.14 Å and 4 La at 3.40 Å", "Sb2": "5 Rh (1 at 2.58 and 4 at 2.64 Å) and 4 La at 3.41 Å"}, "lowest_mixture_of_other_formulas": [{"formula": "LaRh2Sb2", "space_group": "P4/nmm", "share_of_atoms": 0.667, "formation_energy_eV_per_atom": -0.944, "structure_is_by_analogy": true}, {"formula": "LaRh3Ga2", "space_group": "P6/mmm", "share_of_atoms": 0.2, "formation_energy_eV_per_atom": -0.872, "structure_is_from": "the Materials Project"}, {"formula": "RhGa", "space_group": "Pm-3m", "share_of_atoms": 0.067, "formation_energy_eV_per_atom": -0.727, "structure_is_from": "the Materials Project"}, {"formula": "LaSb", "space_group": "Fm-3m", "share_of_atoms": 0.067, "formation_energy_eV_per_atom": -1.534, "structure_is_from": "the Materials Project"}], "energy_above_that_mixture_meV_per_atom": 3}, "structure": {"cell": {"a": 4.445, "c": 10.621}, "sites": [["La", "2g", 0, 0.5, 0.2574], ["Rh", "1a", 0, 0, 0], ["Rh", "1b", 0.5, 0.5, 0], ["Rh", "2g", 0, 0.5, 0.6232], ["Ga", "1c", 0.5, 0.5, 0.5], ["Sb", "1d", 0, 0, 0.5], ["Sb", "2g", 0, 0.5, 0.8665]], "relaxed_in": "r²SCAN", "before_relaxation": {"source": "a calculated one from the Alexandria database", "space_group": "P-4m2", "cell": {"a": 4.458, "c": 10.703}, "sites": [["La", "2g", 0, 0.5, 0.2581], ["Rh", "1a", 0, 0, 0], ["Rh", "1b", 0.5, 0.5, 0], ["Rh", "2g", 0, 0.5, 0.6241], ["Ga", "1c", 0.5, 0.5, 0.5], ["Sb", "1d", 0, 0, 0.5], ["Sb", "2g", 0, 0.5, 0.8656]]}}, "notes_on_the_results": {"notes": ["The formation energy is relative to double hcp La, fcc Rh, α-Ga and rhombohedral Sb.", "The magnetic order is undecided, since the lowest states are too close to rank with confidence. DFT often gives a metal weak moments that the real one lacks, so this one's may not be real."]}, "run_times": {"relaxation_and_ground_state": ["The learned potential PET-MAD, first guess at the structure, which DFT may not use (10 atoms): 14 s on 4 vCPUs (AMD EPYC).", "r²SCAN single point, 5 runs: from 12 s (10 atoms, 144 k-points, light settings) to 85 s (20 atoms, 72 k-points, spin-polarised, light settings) on 4 vCPUs (AMD EPYC), summing to 3.2 min.", "r²SCAN single point, 8 runs (spin-polarised): from 22 s (10 atoms, 432 k-points) to 57 s (20 atoms, 256 k-points) on 16 vCPUs (AMD EPYC), summing to 4.8 min.", "r²SCAN relaxation (10 atoms, 196 k-points, spin-polarised, 4 steps): 28 s on 16 vCPUs (AMD EPYC).", "r²SCAN single point (10 atoms, 144 k-points, spin-polarised, light settings): 1.8 min on 4 vCPUs (AMD EPYC).", "r²SCAN single point, 2 runs (20 atoms, 72 k-points, spin-polarised, light settings): 56 to 63 s each on 16 vCPUs (AMD EPYC).", "r²SCAN single point with band energies (10 atoms, 512 k-points, bands at 121 k-points, spin-polarised): 50 s on 16 vCPUs (AMD EPYC).", "r²SCAN single point with density of states (10 atoms, 147 k-points, 1,176-point k-mesh for the density of states, spin-polarised): 28 s on 16 vCPUs (AMD EPYC).", "r²SCAN+SOC single point with density of states (10 atoms, 147 k-points, 1,176-point k-mesh for the density of states): 71 s on 16 vCPUs (AMD EPYC).", "Together these used 3.0 vCPU-hours."]}}